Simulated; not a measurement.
{"formula": "Tl4ScCl7", "space_group": "C2/m", "property": "refractive index and optical absorption", "method": {"name": "r²SCAN+rVV10 by independent particles, moved to HSE06's gap, without excitons, local fields, phonons or spin–orbit coupling", "program": "dft", "known_error": "In our tests on 54 crystals with direct gaps over 1.2 eV, it missed the refractive index measured below the gap by 3% on average, while Abbe numbers were about a quarter too high, and absorption near the edge was often only half the measured."}, "notes": ["If p, d or f levels of Tl form a band edge, spin–orbit coupling mixes them, which can brighten a weak or forbidden transition, though not one that parity forbids, and can shrink the spread between polarisations.", "The onsets share the error of HSE06's gap. In our tests on 150 semiconductors to which it gave 1 to 4 eV, HSE06 missed the measured gap by 0.3 eV on average, and was up to about 1 eV too narrow in ionic ones.", "In our tests on five halides of Tl or Pb, HSE06's gap with the coupling was 0.4 to 1.0 eV narrower than the measured one.", "Coordinates of k are in the reciprocal axes of the conventional cell.", "The remaining notes are on the crystal's structure and ground state.", "The gap of a halide in r²SCAN+rVV10 is typically 25 to 35% too narrow, by our tests."], "values": {"refractive_index_at_long_wavelengths": 2.0, "electronic_permittivity": 4.0, "refractive_index_at_589_nm": 2.07, "refractive_index_at_589_nm_by_polarisation": {"at 25° from c": 2.02, "along b": 2.05, "at 40° from a": 2.12}, "birefringence_at_long_wavelengths": 0.08, "birefringence_at_589_nm": 0.096, "abbe_number": 21, "onset_of_direct_absorption_at_1_per_μm_eV": 3.78, "onset_above_band_gap_eV": 0.14, "onset_of_direct_absorption_at_10_per_μm_eV": 4.69, "direct_absorption_at_589_nm_per_μm": 0, "efficiency_of_an_ideal_solar_cell_0.5_μm_thick_by_direct_absorption_percent": 0.4}, "structure": {"cell": {"a": 20.152, "b": 5.016, "c": 7.224, "beta": 105.12}, "sites": [["Tl", "4i", 0.3127, 0, 0.7674], ["Tl", "4i", 0.4192, 0, 0.3629], ["Sc", "2a", 0, 0, 0], ["Cl", "2b", 0, 0.5, 0], ["Cl", "4i", 0.0679, 0, 0.3374], ["Cl", "4i", 0.1098, 0, 0.906], ["Cl", "4i", 0.2755, 0, 0.3242]], "relaxed_in": "r²SCAN+rVV10", "starting_structure": "a calculated one from the Alexandria database"}, "ground_state": {"method": "r²SCAN+rVV10", "program": "dft", "energy_above_hull_meV_per_atom": 53, "magnetic_order": "none"}, "notes_on_the_results": {"notes": ["Every transition is moved up by 0.79 eV, which makes the least direct gap 3.67 eV, as in HSE06. The band gap in HSE06 is 3.64 eV, and without phonons nothing is absorbed between the two.", "The transition across r²SCAN+rVV10's least direct gap, at the zone-boundary point k = (1, 0, 0), is weak: its Kane energy 2|p|²/m is 0.12 eV, as a mean over polarisations. The first transition at that point whose mean Kane energy is 1 eV or more lies 0.89 eV higher.", "Some polarisation reaches 1 per μm at 3.71 eV, and at 4.16 eV all of them do, a spread of 0.45 eV. The first polarisation lies along b and the last along b, 0° apart.", "Up to 11 eV, the mean ε₂, smoothed by 0.1 eV, has peaks of 5.5 at 5.5 eV and 6.6 at 6.9 eV."]}, "run_times": {"this_property": ["HSE06 single point with band energies (12 atoms, 36 k-points, bands at 5 k-points): 21 s on 16 vCPUs (Intel Xeon).", "r²SCAN+rVV10 single point with independent-particle optics (12 atoms, 48 k-points, 124 bands, k·p interpolation between the k-points): 2.4 min on 4 vCPUs (Intel Xeon).", "r²SCAN+rVV10 single point with independent-particle optics (12 atoms, 48 k-points, 1 k-point for the optics, 32 empty bands): 90 s on 4 vCPUs (Intel Xeon).", "Together these used 21 vCPU-minutes."]}}